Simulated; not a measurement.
{"title": "A matched pair for the selective deposition of HfO₂: Hf(NMe₂)₄, with no inhibitor, on Ru(10-10) and on HfO₂", "precursor": "Hf(NMe₂)₄ [tetrakis(dimethylamido)hafnium]", "series": ["Selective deposition: Hf(NMe₂)₄ [tetrakis(dimethylamido)hafnium], with no inhibitor, on two surfaces. The first is each member in turn, and the second is amorphous HfO₂ with 6.7 OH per nm²"], "method": "Plane-wave PAW DFT, on periodic slabs. Learned potentials quenched any glass and proposed the poses and paths, and r²SCAN+rVV10 refined the lowest, so it gives the structures, bond lengths and charges. The other functionals' energies are single points on those structures, with hybrids only where the slab has a gap. A lower pose or path may exist, and only a few sorts of first reaction were searched.", "known_errors": "Such calculations failed our test of whether they predict a measured selectivity. A kinetic rule, which we fixed beforehand, turned their energies into a call of growth on one surface, on the other, or with no selectivity. It was right for 22 of 50 published cases (44%), where always saying “no selectivity” is right for 25. Of the 25 selective cases it got 6 and had 3 backwards, and it called 9 of the other 25 selective. Where all the functionals agreed it was right for 19 of 38. On 24 further cases it got 11, as does that same guess. This tests the slabs, the energies and that rule together, and says nothing of any one energy's accuracy. The simpler comparisons of rates that are given here weren't tested themselves, and neither they nor the methods' agreement should be read as a forecast of whether or where a film grows. Each surface is one small, ideal patch, which is taken to stay as it is. A rate is that of the most reactive site that was found, however scarce, so a face with few such sites can seem as reactive as one with many. Steps, grain boundaries, dirt, later reactions, the precursor's decomposition in the gas and the growth of nuclei are left out, so a ratio of first steps' rates isn't a film's selectivity. This method's transition states missed our check against measurements: r²SCAN+rVV10 put 18 of 19, mostly of small molecules on silicon and metals, lower against the gas than experiments do, and was off by 0.38 eV on average (76% of their mean size, or 3.7 decades in a rate at 250 °C), and rev-vdW-DF2 by 0.30 eV (59%). A second check judged r²SCAN+rVV10's mean errors by pass marks that we fixed beforehand. Its measurements are mostly of small molecules, and its desorptions mostly of weakly bound ones, near 200 K. The 55 free-energy barriers to desorption from metals were 22% off, mostly too high, which passes, but is no better than guessing one value for all (rev-vdW-DF2 was 30% off, mostly too low, and misses). Without Au and Ag r²SCAN+rVV10's error is 32%, which would miss. The 31 on bare oxides and graphite were 18% off, which passes (rev-vdW-DF2 was 29% off, and misses). The 20 prefactors of desorption were 1.5 decades off, mostly too high, which only just passes, but is no better than guessing one value for all. The 16 free-energy barriers to a first reaction on metals were 26% off, mostly too low, which misses (rev-vdW-DF2 was 26% off, mostly too low, and misses). The 14 free-energy barriers to a layer's decomposition on metals were 51% off, mostly too high, which misses, and is no better than guessing one value for all (rev-vdW-DF2 was 50% off, and misses). The worst was four times too high, in a perfect layer that left its fragments no free site, and 3 more layers gave no value. The 10 chances that a precursor reacts at a collision were 4.2 decades off, too high in 8, which misses, and is no better than guessing one value for all (rev-vdW-DF2 was 4.0 decades off, too high in 8, and misses). About half of those references are our estimates from the dose that saturates a face, whereas the calculation is for its best site. The 12 chances that H₂ or CH₄ reacts at a collision with a metal were 1.6 decades off, too high in 12, which passes (rev-vdW-DF2 was 1.0 decades off, too high in 10, and passes). The 43 full layers' densities were 27% off, which misses. On metals the outcome was right for 42 of 43 molecules that react on heating, and 18 of 27 that leave whole, which misses. Another 5 of its slowest cases hadn't ended. No rate was checked for a precursor of Mo, Ru or Hf, on a native oxide, or for any precursor on a layer.", "definitions": "Energies are electronic ones, in eV, with no zero-point term. A binding energy, a top and a reaction energy count from the surface and the molecule apart, and are negative where they lie lower. A reaction's top is its highest saddle, or what stands in for one, and its products may lie higher still. Its barrier is that top above the whole molecule's bound state, as it's given. No barrier was searched between that state and the gas or a path's start, so the desorption barrier is taken as the binding's size. A reaction's values are those of the site where its path was followed, and its product may lie lower at another. A table of the fastest reaction's rates takes each method's own fastest at each temperature. A star marks what is bound to the surface, and ·H a molecule or ligand that has taken up a hydrogen.", "rates": {"about": "Rates are by transition-state theory, from each named method's energies on r²SCAN+rVV10's structures, with a value for each temperature. The spread is the range of the methods' logarithms. rev-vdW-DF2 and optB88-vdW are close kin, so their agreement shows little. Gases are ideal, with their translation, rigid rotation, symmetry number and spin. Calculated vibrations are r²SCAN+rVV10's harmonic ones, of the whole molecule and of the surface's light atoms that it engages. A small imaginary one counts as real, and any under 50 cm⁻¹ is raised to that. Estimated vibrations come from a rule of ours, which turns a gas's rigid motions into soft vibrations and is fitted to calculated ones, so their prefactors are only typical ones. On 919 calculated states, most of them outside that fit, it misses the free energy's thermal part by 12% on average (about 13-fold in a rate at 280 °C), and by far more with bulky ligands, so it's shifted to match a like calculated state where there is one. Every site is taken to cover 0.2 nm², to match the calculated one, to ignore its neighbours and to trap each molecule that strikes it while it's empty. Desorption follows from that by detailed balance. “At once” marks a constant over kT/h, about 10¹³ s⁻¹, where this theory fails and no spread is given. A reaction's rate is how fast an unreacted site is converted for good, if that were its only reaction. A product can fall back until its by-product leaves, or until a further step uses it up, which is assumed to take a second. Only the time that a site spends unreacted is counted, so a rate can exceed that step's. An H atom that splits off an arriving molecule on a metal is assumed not to return. The rate includes the wait for a molecule, so it can't exceed the collisions, and methods that all reach that limit may still differ on the barrier. Tunnelling, other conformers and a weakly bound molecule's free gliding are left out, so the spread isn't the whole error. These are single steps on an ideal face, and not rates of growth.", "celsius": [150, 250, 350], "pressures_Pa": {"precursor": 10}}, "surfaces": {"Ru(10-10)": {"is": "bare Ru(10-10)", "note": "In r²SCAN+rVV10 this slab is slightly lower with weak magnetic moments, which are probably an artefact of the functional.", "work_function_eV": {"r²SCAN+rVV10": 4.86}}, "HfO₂": {"is": "amorphous HfO₂ with 6.7 OH per nm²", "note": "This is one patch of 1.2 nm² of one glass, whose sites differ from each other and from other patches'.", "slab's_band_edges_from_the_vacuum_eV": {"r²SCAN+rVV10": {"highest_filled": -5.69, "lowest_empty": -1.4}, "HSE06-D3(BJ)": {"highest_filled": -6.39, "lowest_empty": -1.07}}}}, "precursor_on_the_clean_surfaces": {"Ru(10-10)": {"cell": "0.92 nm², 64 atoms before the gas, 3×3 k-points and 510 eV", "doubts": ["Some of these results are doubtful; see the notes after them."], "whole_molecule": {"held_by": "4 bonds between its Hf and the face's Ru and 3 bonds between its N and the face's Ru", "shortest_distances_Å": {"its Hf to the face's Ru": 2.78, "its N to the face's Ru": 2.14}, "its_most_stretched_bond": "Hf–N, by 11%", "bader_charge_of_the_bound_molecule_e": 0.06, "binding_energy_eV": {"r²SCAN+rVV10": -4.63, "rev-vdW-DF2": -4.11, "optB88-vdW": -4.13, "spread": "0.52 eV (11%)"}, "vibrations": "calculated", "desorption": {"log10_rate_constant_per_second": {"r²SCAN+rVV10": [-30.9, -20.5, -13.4], "rev-vdW-DF2": [-24.7, -15.4, -9.2], "optB88-vdW": [-25.0, -15.7, -9.4], "spread": [6.2, 5.1, 4.2]}}}, "fastest_reaction_by_r²SCAN+rVV10_at_250_C": {"equation": "Hf(NMe₂)₄ → C₈H₂₃HfN₄* + H*, by C–H scission", "doubts": ["Some of these results are doubtful; see the notes after them."], "sort": "scission of one of its C–H bonds", "lengths_at_its_top_Å": {"C–H, parting": 1.5}, "bader_charge_of_the_gas's_atoms_at_its_end_e": -0.36, "barrier_eV": {"r²SCAN+rVV10": 0.29, "rev-vdW-DF2": 0.26, "optB88-vdW": 0.33, "spread": "0.07 eV (24%)"}, "reaction_energy_eV": {"r²SCAN+rVV10": -5.08, "rev-vdW-DF2": -4.55, "optB88-vdW": -4.52, "spread": "0.56 eV (11%)"}, "vibrations": "calculated", "notes_on_the_results": {"doubts": ["On its path the molecule comes near its periodic image, so the values include that contact."]}}, "log10_rate_of_the_fastest_reaction_per_site_per_second": {"r²SCAN+rVV10": [4.1, 4.1, 4.0], "rev-vdW-DF2": [4.1, 4.1, 4.0], "optB88-vdW": [4.1, 4.1, 4.0], "spread": [0.0, 0.0, 0.0]}, "other_reactions": [{"equation": "Hf(NMe₂)₄ → Hf(NMe₂)₃* + NMe₂*", "doubts": ["Some of these results are doubtful; see the notes after them."], "r²SCAN+rVV10": {"reaction_energy_eV": -4.58}, "notes_on_the_results": {"doubts": ["At 250 °C its product mostly falls back.", "On its path the molecule comes near its periodic image, so the values include that contact.", "Its reaction energy is that of a lower form of the product, to which no way was calculated."]}}], "notes_on_the_results": {"doubts": ["The bound molecule comes within 2.4 Å of its periodic image, so its energy includes that contact.", "The program warned of the electronic state or energy of the bound molecule (unconfirmed state)."]}}, "HfO₂": {"cell": "1.19 nm², 105 atoms before the gas, 1×1 k-points and 540 eV", "doubts": ["Some of these results are doubtful; see the notes after them."], "whole_molecule": {"held_by": "1 bond between its Hf and the face's O, 1 bond between its N and the face's Hf and 1 hydrogen bond between its N and the face's H", "shortest_distances_Å": {"its Hf to the face's O": 2.13, "its N to the face's Hf": 2.33, "its N to the face's H": 1.88}, "its_most_stretched_bond": "Hf–N, by 11%", "bader_charge_of_the_bound_molecule_e": 0.07, "binding_energy_eV": {"r²SCAN+rVV10": -2.19, "rev-vdW-DF2": -1.83, "optB88-vdW": -2.14, "HSE06-D3(BJ)": -2.18, "ωB97M-V": -2.24, "spread": "0.41 eV (19%)"}, "vibrations": "calculated", "desorption": {"log10_rate_constant_per_second": {"r²SCAN+rVV10": [-2.5, 2.2, 5.5], "rev-vdW-DF2": [1.7, 5.7, 8.3], "optB88-vdW": [-1.9, 2.7, 5.9], "HSE06-D3(BJ)": [-2.4, 2.3, 5.5], "ωB97M-V": [-3.2, 1.7, 5.0], "spread": [4.9, 4.0, 3.3]}}}, "fastest_reaction_by_r²SCAN+rVV10_at_250_C": {"equation": "O–H* + Hf(NMe₂)₄ → O–Hf(NMe₂)₃* + HNMe₂", "doubts": ["Some of these results are doubtful; see the notes after them."], "sort": "exchange of its NMe₂ with the face's O–H", "lengths_at_its_top_Å": {"O–H, parting": 1.1, "H–N, forming": 1.5, "Hf–O, forming": 2.56}, "barrier_eV": {"r²SCAN+rVV10": 0.13, "rev-vdW-DF2": 0.16, "optB88-vdW": 0.12, "HSE06-D3(BJ)": 0.13, "ωB97M-V": 0.11, "spread": "0.05 eV (38%)"}, "desorption_barrier_of_the_by_product_eV": {"r²SCAN+rVV10": 1.08, "rev-vdW-DF2": 0.94, "optB88-vdW": 1.08, "HSE06-D3(BJ)": 0.92, "ωB97M-V": 1.17, "spread": "0.25 eV (23%)"}, "vibrations": "calculated and estimated", "notes_on_the_results": {"doubts": ["Another proposed path, which might be lower, came to nothing in DFT."]}}, "log10_rate_of_the_fastest_reaction_per_site_per_second": {"r²SCAN+rVV10": [4.1, 4.1, 4.0], "rev-vdW-DF2": [4.1, 4.1, 3.9], "optB88-vdW": [4.1, 4.1, 4.0], "HSE06-D3(BJ)": [4.1, 4.1, 4.0], "ωB97M-V": [4.1, 4.1, 4.0], "spread": [0.0, 0.0, 0.1]}, "other_reactions": [{"equation": "Hf(NMe₂)₄ → HfC₈H₂₄N₄(H)*, with what it took from the face in brackets", "no_result": "DFT followed it, but its top, its product or its rate was unsound, so its values are left out. As calculated it wasn't clearly faster than those that are given, though it might be."}, {"equation": "Hf(NMe₂)₄ → Hf(NMe₂)₃* + NMe₂*", "no_result": "DFT followed it, but its top, its product or its rate was unsound, so its values are left out. As calculated it wasn't clearly faster than those that are given, though it might be."}], "notes_on_the_results": {"doubts": ["The face has rearranged under the bound molecule, in that 1 of its Hf–O bonds parted. The binding includes that, and no barrier to it was searched for."]}}}, "comparison": {"about": "These are calculated steps on ideal slabs, and no forecast of whether or where a film grows, even where the methods agree. A rule that we built on such steps called 22 of 50 published cases of selective deposition rightly (44%), where always saying “no selectivity” gets 25. What follows comes from the same states as the rates above. The precursor's uptake is how often an empty site gains it for at least a second. Where the bound molecule stays that long, every collision is assumed to count, less any that a calculated saddle before that state turns back. Otherwise it's the collisions times the chance of its likeliest reaction that leaves its central atom there. It has a range where a product can fall back or carry that atom off, or where the whole molecule, if it ignored its neighbours, would fill most sites but leaves within a second, as the further step that uses that state up takes a second or no time. Where r²SCAN+rVV10 has a by-product leave within that second, its calculated exit is the further step, and gives no range.", "log10_of_the_precursor's_uptake_on_Ru(10-10)_over_that_on_HfO₂": {"r²SCAN+rVV10": [0.0, 0.0, 0.0], "rev-vdW-DF2": [0.0, 0.0, 0.2], "optB88-vdW": [0.0, 0.0, 0.0], "spread": [0.0, 0.0, 0.2]}, "at_250_C": "By r²SCAN+rVV10, on Ru(10-10) the precursor binds by 4.6 eV and stays, and is assumed to be taken up at every collision, which is an upper limit, as any barrier on its way in is left out. On HfO₂ the precursor is taken up by reacting (O–H* + Hf(NMe₂)₄ → O–Hf(NMe₂)₃* + HNMe₂), at about 10^4 s⁻¹. Its calculated uptake is within tenfold on the two by all 3 methods. It's over 1 s⁻¹ on both by all 3 methods."}, "run_times": {"about": "Measured hours of all the calculations that this pair draws on, most of which other records share. A card is a GPU.", "programs": ["dft", "dft", "PET-MAD-S 1.6.0", "dft-python", "simple-dftd3 1.7"], "r²SCAN+rVV10": {"core_hours": 1988.23}, "rev-vdW-DF2": {"core_hours": 41.16}, "optB88-vdW": {"core_hours": 39.11}, "HSE06-D3(BJ)": {"core_hours": 3.02, "card_hours": 0.06}, "ωB97M-V": {"core_hours": 8.68, "card_hours": 0.14}, "searches, and other runs": {"core_hours": 147.57, "card_hours": 0.1}}}